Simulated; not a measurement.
{"formula": "Ba10Bi3Sb3", "space_group": "P-62m", "property": "Bader charges", "method": {"name": "r²SCAN+rVV10, with Bader's analysis of the density", "program": "our DFT code", "known_error": "In our tests on over 100 crystals, our DFT code's and VASP's mean charges of an element differed by 0.01 e in the median, and by about 0.3 e at most, in perchlorates, where our DFT code's match a calculation with all the electrons."}, "notes": ["Sites are numbered by element in the order of the structure's list, and are given only where an element's atoms differ by 0.05 e or more.", "A Bader charge is not an oxidation state: in a salt it's usually smaller, and in an alloy it also counts how the atoms share the space.", "Our own script averages the atoms' charges, and gives any maximum of the density on a bond between two like atoms of a non-metal or metalloid to those atoms.", "The values leave out spin–orbit coupling.", "The remaining notes are on the crystal's structure and ground state.", "Without spin–orbit coupling, the gap in r²SCAN+rVV10 of a compound of Pb, Bi or Po can be far wider than the real one, as it is in PbTe and Bi₂Te₃.", "r²SCAN+rVV10 can choose the wrong magnetic order, or give one to a crystal that really has none."], "caution": "The crystal's structure or ground state is in some doubt; see the notes after the results.", "values": {"mean_charges_e": {"Ba": 1.17, "Bi": -1.83, "Sb": -1.89}, "charges_of_unlike_sites_e": {"Ba1": 1.14, "Ba2": 1.15, "Ba3": 1.22}, "mean_basin_volumes_Å3": {"Ba": 33.5, "Bi": 57.1, "Sb": 56.0}, "electrons_outside_the_atoms_per_formula_unit": 0.59}, "structure": {"cell": {"a": 10.122, "c": 7.797}, "sites": [["Ba", "3f", 0.2548, 0, 0], ["Ba", "3g", 0.7447, 0, 0.5], ["Ba", "4h", "1/3", "2/3", 0.2531], ["Bi", "3f", 0.609, 0, 0], ["Sb", "3g", 0.3903, 0, 0.5]], "relaxed_in": "r²SCAN+rVV10", "starting_structure": "a calculated one from the Alexandria database"}, "ground_state": {"method": "r²SCAN+rVV10", "program": "our DFT code", "energy_above_hull_meV_per_atom": 1, "magnetic_order": "ferromagnetic", "kind_of_order_is_decided_in_this_method": false}, "notes_on_the_results": {"notes": ["The density has maxima away from the nuclei, whose 0.59 electrons per formula unit belong to no atom.", "The basins leave out 3% of the cell, where the density is under 0.001 electrons per bohr³ or belongs to no atom.", "The remaining notes are on the crystal's structure and ground state.", "The magnetic order is undecided, since a rougher run with opposed spins, which are slight within the atomic spheres, ended near or below parallel spins and wasn't followed up."]}, "run_times": {"this_property": ["Our DFT code, r²SCAN+rVV10 single point with Bader charges (16 atoms, 80 k-points, spin-polarised): 54 s on 16 vCPUs (AMD EPYC)."]}}